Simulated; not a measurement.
{"formula": "Sn(PF6)F", "space_group": "P1", "property": "second-order optical susceptibility", "method": {"name": "r²SCAN perturbation theory to third order, for the electrons at low frequency with the ions held, on the structure from r²SCAN+rVV10", "program": "The DFT code, with our own scripts for the figures over directions", "known_error": "In our tests on 17 crystals with gaps over 1.5 eV in r²SCAN, a main entry was typically 15% from the one measured with infrared light and at worst 3 times it, in NaNO₂, and small entries were far rougher."}, "notes": ["The response has local fields but no excitons, and keeps r²SCAN's own gap, which is about 5.6 eV on its k-mesh, though a mesh can miss the band edges.", "d is half of χ⁽²⁾, in Voigt's notation with x along a, y along b and z normal to both. Symmetry, and Kleinman's at low frequency, gives the entries that aren't listed, and all change sign in the inverted crystal.", "A powder's d is Kurtz and Perry's root mean square over orientations, which ignores phase matching. The largest d is a size, without its sign.", "Miller's ratio is the powder's d over the cube of the mean linear susceptibility.", "Where a cation has a lone pair, as Pb, Bi and Sn can, r²SCAN can greatly overstate the polar distortion, as it did in PbTiO₃ and Sn₂P₂S₆.", "The values leave out spin–orbit coupling.", "The remaining notes are on the crystal's structure and ground state.", "The gap of a halide in r²SCAN+rVV10 is typically 25 to 35% too narrow, by our tests."], "structure": {"cell": {"a": 4.697, "b": 6.998, "c": 7.218, "alpha": 105.32, "beta": 103.42, "gamma": 90.5}, "sites": [["Sn", "1a", 0, 0, 0], ["Sn", "1a", 0.3491, 0.6933, 0.597], ["P", "1a", 0.5954, 0.5394, 0.0864], ["P", "1a", 0.887, 0.158, 0.5167], ["F", "1a", 0.0279, 0.9495, 0.4279], ["F", "1a", 0.0847, 0.1621, 0.7375], ["F", "1a", 0.1533, 0.2774, 0.4795], ["F", "1a", 0.3365, 0.4197, 0.1269], ["F", "1a", 0.3923, 0.5331, 0.8649], ["F", "1a", 0.4656, 0.7466, 0.1751], ["F", "1a", 0.5396, 0.9243, 0.868], ["F", "1a", 0.627, 0.0338, 0.5547], ["F", "1a", 0.6955, 0.1438, 0.2962], ["F", "1a", 0.7233, 0.3342, 0.9894], ["F", "1a", 0.7583, 0.3624, 0.6064], ["F", "1a", 0.8007, 0.5497, 0.301], ["F", "1a", 0.8573, 0.6612, 0.0399], ["F", "1a", 0.986, 0.7701, 0.7274]], "relaxed_in": "r²SCAN+rVV10", "starting_structure": "a guess, made by putting other elements into another crystal's structure, and relaxing or resizing it with learned potentials"}, "values": {"powder_d_pm_per_V": 0.22, "largest_d_with_pump_and_harmonic_polarised_alike_pm_per_V": 0.41, "light_polarised_for_that_d": "at θ = 80° from z and φ = −166° from x", "d_pm_per_V": {"d11": 0.34, "d33": 0.21, "d32": -0.16, "d22": -0.13, "d13": -0.13, "d16": 0.11, "d31": -0.1, "d12": -0.05, "d14": -0.04, "d23": 0.0}, "refractive_indices_for_light_polarised": {"at θ = 49° from z and φ = 72° from x": 1.575, "at θ = 61° from z and φ = −47° from x": 1.583, "at θ = 55° from z and φ = −160° from x": 1.592}, "miller_ratio_pm_per_V": 0.064}, "ground_state": {"method": "r²SCAN+rVV10", "program": "dft", "energy_above_hull_meV_per_atom": 0, "magnetic_order": "none"}, "run_times": {"this_property": ["r²SCAN DFPT Raman tensors and χ⁽²⁾ with their ground state (18 atoms, 36 k-points, further k-points of its own for the field's response): 53 s on 16 vCPUs (AMD EPYC)."]}}